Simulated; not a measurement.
{"formula": "BiInS3", "space_group": "P2_1/m", "property": "point defect", "of": {"defect": "S on Bi's site"}, "method": {"name": "r²SCAN+rVV10 supercell at one k-point, searched from several starting structures in PBEsol, corrected for its size, and set against HSE06's band edges", "program": "VASP 6.6.1, with our DFT code for the band edges and the permittivity, and pydefect 0.10.1 for the correction", "known_error": "This sort of defect wasn't checked systematically, but donors' levels deeper than 0.1 eV were 0.4 eV from measured ones on average, and anion vacancies' 0.6 eV, and localised holes were up to 0.8 eV too deep; formation energies were 0.5 eV off for Schottky and Frenkel pairs, nearly all in halides, and a like calculation of neutral oxygen vacancies was 0.8 eV off."}, "notes": ["Charges from +1 to −1 were calculated, in a supercell of 50 atoms whose images lie 10.2 Å apart. There, at one mean-value k-point, away from Γ, VASP relaxed eleven defect structures with PBEsol, and then, with r²SCAN+rVV10, the best at each charge that the defect held. A relaxation stops, often at its first step in the second functional, once it is predicted to gain under 4 meV more in the first or 8 meV in the second, and that gain is counted. One that runs out of steps may have up to 50 meV left. The size correction (after Kumagai and Oba) uses a static permittivity of 14 to 48 by axis.", "The remaining notes are on the crystal's structure and ground state.", "Without spin–orbit coupling, the gap in r²SCAN+rVV10 of a compound of Pb, Bi or Po can be far wider than the real one, as it is in PbTe and Bi₂Te₃.", "With spin–orbit coupling a gap in r²SCAN+rVV10 is usually too narrow, so it needn't be nearer the real one than the gap without."], "caution": "Some of these results are doubtful; see the notes after them.", "structure": {"cell": {"a": 6.535, "b": 3.887, "c": 9.791, "beta": 92.66}, "sites": [["Bi", "2e", 0.1092, 0.25, 0.3512], ["In", "2e", 0.7436, 0.25, 0.9946], ["S", "2e", 0.0713, 0.25, 0.851], ["S", "2e", 0.4269, 0.25, 0.1474], ["S", "2e", 0.748, 0.25, 0.4799]], "relaxed_in": "r²SCAN+rVV10", "starting_structure": "a calculated one from the Materials Project"}, "values": {"host_band_gap_eV": 1.97, "stable_charges": [1, 0, -1], "transition_levels": [{"charges": "+1/0", "above_valence_band_eV": null, "below_conduction_band_eV": null}, {"charges": "0/-1", "above_valence_band_eV": 0.95, "below_conduction_band_eV": 1.02}], "formation_energy_with_fermi_level_at_valence_band_top_eV": {"+1": 0.16, "0": 0.88, "-1": 1.83}, "formation_energy_with_fermi_level_in_mid_gap_eV": 0.84, "growth_for_these_energies": {"favours_the_defect": "most", "chemical_potentials_from_elements_at_0_K_eV": {"S": 0.0, "Bi": -1.13}, "in_equilibrium_with": ["the phases into which the crystal would decompose, in its place", "elemental S", "solid Bi₂S₃ from the Materials Project"]}, "opposite_growth": {"chemical_potentials_from_elements_at_0_K_eV": {"S": -0.63, "Bi": -0.19}, "in_equilibrium_with": ["the phases into which the crystal would decompose, in its place", "solid Bi₂S₃ from the Materials Project", "solid Bi₃In₅S₁₂ from the Materials Project", "solid Bi₃In₄S₁₀ from the Materials Project"], "adds_to_formation_energy_eV": 1.57}, "unpaired_electrons": {"+1": 0, "0": 1, "-1": 0}}, "ground_state": {"method": "r²SCAN+rVV10", "program": "our DFT code", "energy_above_hull_meV_per_atom": 29, "magnetic_order": "none"}, "notes_on_the_results": {"notes": ["Aligned by the mean electrostatic potential, HSE06's valence-band top lies 0.27 eV below r²SCAN+rVV10's, and its conduction-band bottom 0.12 eV above r²SCAN+rVV10's, whose gap is 1.58 eV with the supercell's settings. These values leave out spin–orbit coupling, which narrows the ground state's gap by 0.50 eV. Unless it is said below, a deep level stays put while those edges move, so its depth changes by that edge's shift.", "The level (+1/0) isn't settled, since if the localised hole comes out too deep, it comes out too near the valence band. The crossing (+1/−1) doesn't depend on that, and lies 0.83 eV above the valence-band top. At the level (0/−1) the hole is localised on a single S (one with 2 S neighbours), though it is at the point of spreading. Its energy is taken from the orbital that it empties, in the distorted cell with that orbital filled, since r²SCAN would spread it out, and moves with the valence-band top from r²SCAN to HSE06. In our tests holes that spread this far over their neighbours came out 0.2 to 0.3 eV too deep in a cell of the usual size.", "At a charge of +1, it has 3 S at 2.09 Å, where Bi had 6 S at 2.69 to 2.98 Å (of which 3 S are now 3.34 to 3.44 Å away), and lies 0.6 Å off the site. At a charge of −1, it has 3 S at 2.05 to 3.13 Å, where Bi had 6 S at 2.69 to 2.98 Å (of which 3 S are now 3.32 Å away), and lies 0.4 Å off the site. At a charge of 0 the defect has the localised hole. 36% of its orbital is on one S, with 17% in all on two more S and 13% in all on two Bi nearby. The first S's 2 bonds to S, of 2.06 Å, shorten by 0.03 Å.", "These energies put the crystal 23 meV per atom above its competing phases of other formulas, which is within the functional's error, so it is taken as level with them, which narrows the chemical potentials' range or fixes them.", "The following capture's numbers are only for information, and aren't settled, since the carrier is loosely trapped, and in GaN such a one's emission came out 0.8 eV too low. At a charge of 0 the defect can capture an electron from the conduction-band bottom, which frees 1.02 eV. The atoms then move, by 3.3 amu^½ Å in mass-weighted distance, and give 0.34 eV to phonons, so the emission peaks at 0.68 eV. Of that relaxation, 0.14 eV is the correction for the cell's size, mostly for the ions' polarisation beyond it. The motion and its forces are only those within the cell. By the forces that set off that motion, the phonons' mean energy is 28 meV, and so the Huang–Rhys factor is 12. That makes the band 0.23 eV wide at half its height in the cold, and 0.33 eV at 300 K. The two states' parabolas cross 0.34 eV up, which is the classical barrier to capture without light. Any error in HSE06's gap passes into these energies.", "These numbers aren't settled, and are only for information. Counted from the valence-band top, the runs put the level (+1/0) at 0.72 eV.", "With the Fermi level less than 0.14 eV below the conduction-band bottom its energy is below zero, so it would form until it had pushed the Fermi level back.", "The charge 0 is stable by only 0.11 eV, which is within this method's error, so it may not be stable at all. Only the nearest neighbours are listed, so longer bonds may be left out.", "The remaining notes are on the crystal's structure and ground state.", "The crystal lies 29 meV per atom above another structure of this formula, one built by analogy with a form of InSbS₃, in space group Pnma."]}, "run_times": {"this_property": ["Our DFT code, r²SCAN single point, 2 runs (10 atoms): 7 s (36 k-points) and 39 s (150 k-points) on 4 vCPUs.", "Our DFT code, r²SCAN single point with band energies (10 atoms, 36 k-points, bands at 102 k-points): 7 s on 16 vCPUs (Intel Xeon).", "Our DFT code, r²SCAN single point with band energies, 4 runs (10 atoms): from 8 s (72 k-points, bands at 4 k-points) to 15 s (36 k-points, bands at 46 k-points) on 4 vCPUs (Intel Xeon), summing to 48 s.", "Our DFT code, HSE06 single point with band energies (10 atoms, 36 k-points, bands at 5 k-points): 73 s on 16 vCPUs (AMD EPYC).", "Our DFT code, r²SCAN DFPT Γ-point phonons, permittivity and Born charges with their ground state (10 atoms, 60 k-points, further k-points of its own for the field's response): 84 s on 4 vCPUs (AMD EPYC 9R45).", "pydefect, finite-size charge corrections, 13 runs: 2 to 4 s each on 4 vCPUs, summing to 30 s.", "Its runs, timed or not, include those on the perfect crystal, and any on an element, but not those behind its hull of competing phases."]}}